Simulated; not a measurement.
{"series": "Capture at the (0/-1) level of Co on a group-IV site, in several hosts", "what_changes": "the host", "about": "These values are gathered from the members' own records, and the series may have further members that aren't given here. A pair of members is compared in the methods that have both. The methods disagree on it if two put it in opposite orders, each by more than any stated margin, and it's otherwise too close to tell if one is within that margin. Signs are counted likewise. A percentage is null where the mean size is within the margin. Agreement between methods doesn't show that they're right.", "quantities": [{"quantity": "the level above the valence band, in eV", "methods_and_checks": ["DFT, in supercells of 120 to 224 sites, with the screened hybrid HSE06, r²SCAN with 1/ε∞ of exact exchange (DD-r²SCAN), the middle-range hybrid HISS and plain r²SCAN. Each has its own band edges and its own curves, along the line between the two charges' minima. A small v is a vacancy. HSE06's levels passed their lab check, missing 55 measured ones, mostly in Si, Ge and GaN, by 0.13 eV on average (10% of the gap), while HISS's and r²SCAN's failed it. HSE06's differences within a host missed by 0.14 eV, nearly their own mean size, its only three in oxides were about 0.4 eV too shallow, and no gate oxide or silicon nitride was checked."], "members": [{"member": "Co_Ge in germanium", "note": "Its own record has further notes.", "HSE06": 0.15, "DD-r²SCAN": 0.18, "HISS": 0.17}, {"member": "Co_Si in SiGe, ordered as zinc blende (the real alloy is random)", "note": "Its own record has further notes.", "HSE06": 0.32, "DD-r²SCAN": 0.35, "HISS": 0.4, "r²SCAN": 0.3}, {"member": "Co_Si in silicon", "note": "Its own record has further notes.", "HSE06": 0.55, "DD-r²SCAN": 0.58, "HISS": 0.67}, {"member": "Co_C in diamond", "note": "Its own record has further notes.", "HSE06": 3.26, "DD-r²SCAN": 3.38, "HISS": 3.5, "r²SCAN": 2.96}]}, {"quantity": "the mean of the two charges' relaxation energies, in eV", "methods_and_checks": ["DFT, in supercells of 120 to 224 sites, with the screened hybrid HSE06, r²SCAN with 1/ε∞ of exact exchange (DD-r²SCAN), the middle-range hybrid HISS and plain r²SCAN. Each has its own band edges and its own curves, along the line between the two charges' minima. A small v is a vacancy. These missed their lab check: 20 in HSE06, mostly in GaN, were too large by 0.17 eV on average (53% of their mean), as an offset and not a factor, though changes within a host were good to 28%."], "members": [{"member": "Co_Ge in germanium", "note": "Its own record has further notes."}, {"member": "Co_Si in SiGe, ordered as zinc blende (the real alloy is random)", "note": "Its own record has further notes.", "HSE06": 0.07, "DD-r²SCAN": 0.07, "HISS": 0.11, "r²SCAN": 0.05}, {"member": "Co_Si in silicon", "note": "Its own record has further notes.", "HSE06": 0.12, "DD-r²SCAN": 0.12, "HISS": 0.12, "r²SCAN": 0.09}, {"member": "Co_C in diamond", "note": "Its own record has further notes.", "HSE06": 0.23, "DD-r²SCAN": 0.24, "HISS": 0.25}]}, {"quantity": "the classical barrier to capturing an electron, in eV, where the level is in the gap and the curves give one under 2.5", "methods_and_checks": ["DFT, in supercells of 120 to 224 sites, with the screened hybrid HSE06, r²SCAN with 1/ε∞ of exact exchange (DD-r²SCAN), the middle-range hybrid HISS and plain r²SCAN. Each has its own band edges and its own curves, along the line between the two charges' minima. A small v is a vacancy. These missed their lab check: half of 16 in HSE06 were 0.12 to 2.3 eV where the measured activation energy is under 0.09, so a high one doesn't show that the real capture is slow."], "members": [{"member": "Co_Ge in germanium", "note": "Its own record has further notes. HSE06's, DD-r²SCAN's and r²SCAN's rest on an extended curve."}, {"member": "Co_Si in SiGe, ordered as zinc blende (the real alloy is random)", "note": "Its own record has further notes. HSE06's, DD-r²SCAN's, HISS's and r²SCAN's rest on an extended curve."}, {"member": "Co_Si in silicon", "note": "Its own record has further notes. HSE06's, DD-r²SCAN's, HISS's and r²SCAN's rest on an extended curve."}, {"member": "Co_C in diamond", "note": "Its own record has further notes. HSE06's is over 2.5."}]}, {"quantity": "the classical barrier to capturing a hole, in eV, where the level is in the gap and the curves give one under 2.5", "methods_and_checks": ["DFT, in supercells of 120 to 224 sites, with the screened hybrid HSE06, r²SCAN with 1/ε∞ of exact exchange (DD-r²SCAN), the middle-range hybrid HISS and plain r²SCAN. Each has its own band edges and its own curves, along the line between the two charges' minima. A small v is a vacancy. These missed their lab check: half of 16 in HSE06 were 0.12 to 2.3 eV where the measured activation energy is under 0.09, so a high one doesn't show that the real capture is slow."], "members": [{"member": "Co_Ge in germanium", "note": "Its own record has further notes. HSE06's, DD-r²SCAN's and HISS's rest on an extended curve."}, {"member": "Co_Si in SiGe, ordered as zinc blende (the real alloy is random)", "note": "Its own record has further notes. HSE06's is 0.2 to 0.9, by where the extension begins. In HSE06 the range of the hole's barrier includes an extension from a point at which two orbitals seem to mix, which tends to be too high."}, {"member": "Co_Si in silicon", "note": "Its own record has further notes. HSE06's, DD-r²SCAN's and HISS's rest on an extended curve."}, {"member": "Co_C in diamond", "note": "Its own record has further notes. HSE06's is over 2.5."}]}]}